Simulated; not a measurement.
{"formula": "ZrCl3", "space_group": "P6_3/mcm", "property": "magnetic order and moments", "units": {"net spin moment": "μB per formula unit", "spin moment of Zr": "μB"}, "notes": ["An atom's calculated moment is the spin within a sphere whose radius is about 0.4 of its shortest bond. That isn't what is measured: in an ionic crystal it leaves out part of the ion's spin, a tenth in one test. So no difference from a measured moment is worked out.", "A ground state's magnetic order is among collinear orders.", "A ground state's net spin moment is of the spins alone.", "A ground state's spin moment of Zr is of the spin within an atomic sphere.", "A hybrid's magnetic order is among a few collinear orders from r²SCAN's search.", "The starting structure is a calculated one from the Materials Project, with 8 atoms in the primitive cell.", "This is the usual hexagonal ZrCl₃. We have no sound measured structure of a monoclinic one.", "Each ground state has the lowest of a few collinear magnetic orders, which needn't be the real crystal's.", "A method without structure_from relaxed the crystal itself. Its time sums all of its runs on this crystal, with any search of magnetic orders. A method with structure_from starts from that ground state, whose runs its time leaves out, and so does one with relaxed_again_from, which then relaxes the crystal by its own method. Runs on elements and free atoms, which many crystals share, are mostly left out too. Machines differ, so like runs' times can differ severalfold. K-points are counted before symmetry."], "caution": "Some of these results are doubtful; see the notes after them.", "calculated": {"the local density approximation": [{"method": "LDA", "program": "our DFT code", "values": {"magnetic order": "none", "net spin moment": 0.0, "spin moment of Zr": 0.0}, "vCPU_hours": 0.092, "longest_run": "Our DFT code, LDA single point (16 atoms, 108 k-points, spin-polarised, light settings): 10 s on 4 vCPUs (AMD EPYC)"}], "GGAs": [{"method": "BLYP", "program": "our DFT code", "caution": "Some of these results are doubtful; see the notes after them.", "values": {"magnetic order": "none", "net spin moment": 0.0, "spin moment of Zr": 0.0}, "vCPU_hours": 3.0, "longest_run": "Our DFT code, BLYP relaxation (8 atoms, 1,728 k-points, 28 steps): 21 min on 4 vCPUs (Intel Xeon)"}, {"method": "PBE", "program": "VASP 6.6.1", "caution": "Some of these results are doubtful; see the notes after them.", "values": {"magnetic order": "none", "net spin moment": 0.0, "spin moment of Zr": 0.0}}, {"method": "PBE", "program": "our DFT code", "caution": "Some of these results are doubtful; see the notes after them.", "values": {"magnetic order": "none", "net spin moment": 0.0, "spin moment of Zr": 0.0}, "vCPU_hours": 2.1, "longest_run": "Our DFT code, PBE single point (16 atoms, 400 k-points, spin-polarised, light settings): 71 s on 16 vCPUs (Intel Xeon)"}, {"method": "PBEsol", "program": "our DFT code", "values": {"magnetic order": "none", "net spin moment": 0.0, "spin moment of Zr": 0.0}, "vCPU_hours": 0.31, "longest_run": "Our DFT code, PBEsol relaxation (8 atoms, 576 k-points, spin-polarised, 6 steps): 27 s on 16 vCPUs (Intel Xeon)"}, {"method": "PBEsol", "program": "VASP 6.6.1", "values": {"magnetic order": "none", "net spin moment": 0.0, "spin moment of Zr": 0.0}}, {"method": "revPBE", "program": "our DFT code", "caution": "Some of these results are doubtful; see the notes after them.", "values": {"magnetic order": "none", "net spin moment": 0.0, "spin moment of Zr": 0.0}, "vCPU_hours": 2.0, "longest_run": "Our DFT code, revPBE relaxation (8 atoms, 1,728 k-points, 17 steps): 7.1 min on 4 vCPUs (Intel Xeon)"}, {"method": "RPBE", "program": "our DFT code", "caution": "Some of these results are doubtful; see the notes after them.", "values": {"magnetic order": "none", "net spin moment": 0.0, "spin moment of Zr": 0.0}, "vCPU_hours": 1.2, "longest_run": "Our DFT code, RPBE relaxation (8 atoms, 1,728 k-points, 10 steps): 4.9 min on 4 vCPUs (Intel Xeon)"}], "GGAs with dispersion forces": [{"method": "BEEF-vdW", "program": "VASP 6.6.1", "values": {"magnetic order": "none", "net spin moment": 0.0, "spin moment of Zr": 0.0}}, {"method": "optB86b-vdW", "program": "VASP 6.6.1", "values": {"magnetic order": "none", "net spin moment": 0.0, "spin moment of Zr": 0.0}}, {"method": "optB88-vdW", "program": "VASP 6.6.1", "values": {"magnetic order": "none", "net spin moment": 0.0, "spin moment of Zr": 0.0}}, {"method": "PBE+D3", "program": "our DFT code", "values": {"magnetic order": "none", "net spin moment": 0.0, "spin moment of Zr": 0.0}, "vCPU_hours": 0.29, "longest_run": "Our DFT code, PBE+D3 relaxation (8 atoms, 8×8×8 k-mesh, spin-polarised, 5 steps): 17 s on 16 vCPUs (AMD EPYC)"}, {"method": "rev-vdW-DF2", "program": "VASP 6.6.1", "values": {"magnetic order": "none", "net spin moment": 0.0, "spin moment of Zr": 0.0}}, {"method": "revPBE+D3", "program": "our DFT code", "values": {"magnetic order": "none", "net spin moment": 0.0, "spin moment of Zr": 0.0}, "vCPU_hours": 1.5, "longest_run": "Our DFT code, revPBE+D3 single point (16 atoms, 864 k-points, spin-polarised, light settings): 3.4 min on 4 vCPUs (Intel Xeon)"}, {"method": "rVV10", "program": "VASP 6.6.1", "values": {"magnetic order": "none", "net spin moment": 0.0, "spin moment of Zr": 0.0}}, {"method": "vdW-DF-cx", "program": "VASP 6.6.1", "values": {"magnetic order": "none", "net spin moment": 0.0, "spin moment of Zr": 0.0}}, {"method": "vdW-DF2", "program": "VASP 6.6.1", "values": {"magnetic order": "none", "net spin moment": 0.0, "spin moment of Zr": 0.0}}, {"method": "vdW-DF3-opt2", "program": "VASP 6.6.1", "values": {"magnetic order": "none", "net spin moment": 0.0, "spin moment of Zr": 0.0}}], "meta-GGAs": [{"method": "LAK", "program": "VASP 6.6.1", "qualified_as": {"net spin moment": "in its own antiferromagnetic order"}, "values": {"magnetic order": "antiferromagnetic", "net spin moment": 0.0, "spin moment of Zr": 0.21}}, {"method": "MS2", "program": "VASP 6.6.1", "qualified_as": {"magnetic order": "with moments that are too faint to trust", "net spin moment": "in its own antiferromagnetic order"}, "values": {"magnetic order": "antiferromagnetic", "net spin moment": 0.0, "spin moment of Zr": 0.11}}, {"method": "revTPSS", "program": "VASP 6.6.1", "caution": "Some of these results are doubtful; see the notes after them.", "values": {"magnetic order": "none", "net spin moment": 0.0, "spin moment of Zr": 0.0}}, {"method": "r²SCAN", "program": "our DFT code", "qualified_as": {"magnetic order": "with moments that are too faint to trust", "net spin moment": "in its own antiferromagnetic order"}, "values": {"magnetic order": "antiferromagnetic", "net spin moment": 0.0, "spin moment of Zr": 0.1}, "vCPU_hours": 2.9, "longest_run": "Our DFT code, r²SCAN single point (16 atoms, 900 k-points, spin-polarised, light settings): 4.5 min on 16 vCPUs (Intel Xeon)"}, {"method": "r²SCAN", "program": "VASP 6.6.1", "qualified_as": {"magnetic order": "with moments that are too faint to trust", "net spin moment": "in its own antiferromagnetic order"}, "values": {"magnetic order": "antiferromagnetic", "net spin moment": 0.0, "spin moment of Zr": 0.1}}, {"method": "r²SCAN+D3", "program": "our DFT code", "qualified_as": {"magnetic order": "with moments that are too faint to trust", "net spin moment": "in its own antiferromagnetic order"}, "values": {"magnetic order": "antiferromagnetic", "net spin moment": 0.0, "spin moment of Zr": 0.1}, "vCPU_hours": 2.7, "longest_run": "Our DFT code, r²SCAN+D3 relaxation (8 atoms, 3,072 k-points, 2 steps): 3.5 min on 4 vCPUs (Intel Xeon)"}, {"method": "r²SCAN+D4", "program": "our DFT code", "qualified_as": {"magnetic order": "with moments that are too faint to trust", "net spin moment": "in its own antiferromagnetic order"}, "values": {"magnetic order": "antiferromagnetic", "net spin moment": 0.0, "spin moment of Zr": 0.1}, "vCPU_hours": 2.6, "longest_run": "Our DFT code, r²SCAN+D4 relaxation (8 atoms, 3,072 k-points, 3 steps): 3.4 min on 4 vCPUs (Intel Xeon)"}, {"method": "r²SCAN+rVV10", "program": "our DFT code", "qualified_as": {"magnetic order": "with moments that are too faint to trust", "net spin moment": "in its own antiferromagnetic order"}, "values": {"magnetic order": "antiferromagnetic", "net spin moment": 0.0, "spin moment of Zr": 0.1}, "vCPU_hours": 3.1, "longest_run": "Our DFT code, r²SCAN+rVV10 single point with band energies (8 atoms, 1,728 k-points, bands at 51 k-points, spin-polarised): 6.2 min on 4 vCPUs (Intel Xeon)"}, {"method": "r²SCAN-L", "program": "VASP 6.6.1", "values": {"magnetic order": "none", "net spin moment": 0.0, "spin moment of Zr": 0.0}}], "hybrid functionals": [{"method": "B3LYP", "program": "our DFT code", "qualified_as": {"magnetic order": "undecided", "net spin moment": "in its own antiferromagnetic order"}, "caution": "Some of these results are doubtful; see the notes after them.", "values": {"magnetic order": "antiferromagnetic", "net spin moment": 0.0, "spin moment of Zr": 0.27}, "vCPU_hours": 15, "longest_run": "Our DFT code, B3LYP relaxation (8 atoms, 4×4×4 k-mesh, spin-polarised, 20 steps): 19 min on 16 vCPUs (AMD EPYC)"}, {"method": "HSE06", "program": "our DFT code", "qualified_as": {"magnetic order": "undecided", "net spin moment": "in its own antiferromagnetic order"}, "caution": "Some of these results are doubtful; see the notes after them.", "values": {"magnetic order": "antiferromagnetic", "net spin moment": 0.0, "spin moment of Zr": 0.26}, "vCPU_hours": 4.0, "longest_run": "Our DFT code, HSE06 relaxation (8 atoms, 4×4×4 k-mesh, spin-polarised, 9 steps): 5.8 min on 16 vCPUs (AMD EPYC)"}, {"method": "HSE06+D3", "program": "our DFT code", "qualified_as": {"magnetic order": "undecided", "net spin moment": "in its own antiferromagnetic order"}, "values": {"magnetic order": "antiferromagnetic", "net spin moment": 0.0, "spin moment of Zr": 0.25}, "vCPU_hours": 5.4, "longest_run": "Our DFT code, HSE06+D3 relaxation (8 atoms, 4×4×4 k-mesh, spin-polarised, 6 steps): 4.1 min on 16 vCPUs (AMD EPYC)"}, {"method": "HSEsol", "program": "our DFT code", "qualified_as": {"magnetic order": "undecided", "net spin moment": "in its own antiferromagnetic order"}, "values": {"magnetic order": "antiferromagnetic", "net spin moment": 0.0, "spin moment of Zr": 0.24}, "vCPU_hours": 5.4, "longest_run": "Our DFT code, HSEsol relaxation (8 atoms, 4×4×4 k-mesh, spin-polarised, 8 steps): 7.2 min on 16 vCPUs (AMD EPYC)"}, {"method": "PBE0", "program": "our DFT code", "qualified_as": {"magnetic order": "undecided", "net spin moment": "in its own antiferromagnetic order"}, "caution": "Some of these results are doubtful; see the notes after them.", "values": {"magnetic order": "antiferromagnetic", "net spin moment": 0.0, "spin moment of Zr": 0.27}, "vCPU_hours": 4.8, "longest_run": "Our DFT code, PBE0 relaxation (8 atoms, 4×4×4 k-mesh, spin-polarised, 9 steps): 4.3 min on 16 vCPUs (AMD EPYC)"}, {"method": "r²SCAN0", "program": "our DFT code", "qualified_as": {"magnetic order": "undecided", "net spin moment": "in its own antiferromagnetic order"}, "values": {"magnetic order": "antiferromagnetic", "net spin moment": 0.0, "spin moment of Zr": 0.31}, "vCPU_hours": 2.9, "longest_run": "Our DFT code, r²SCAN0 relaxation (8 atoms, 4×4×4 k-mesh, spin-polarised, 5 steps): 2.1 min on 16 vCPUs (AMD EPYC)"}, {"method": "r²SCANh", "program": "our DFT code", "qualified_as": {"magnetic order": "undecided", "net spin moment": "in its own antiferromagnetic order"}, "values": {"magnetic order": "antiferromagnetic", "net spin moment": 0.0, "spin moment of Zr": 0.26}, "vCPU_hours": 2.5, "longest_run": "Our DFT code, r²SCANh relaxation (8 atoms, 4×4×4 k-mesh, spin-polarised, 4 steps): 2.0 min on 16 vCPUs (AMD EPYC)"}]}, "without_a_value": [{"methods": ["AM05 in VASP"], "why": "It gave no result. The electrons did not reach self-consistency."}, {"methods": ["OFR2 in VASP"], "why": "Our set-up doesn't run it."}], "notes_on_the_results": {"notes_on_several_methods": [{"methods": ["BLYP", "revPBE", "revTPSS", "B3LYP"], "note": "Its relaxation moved far from the starting structure, so its bonding may differ from the real crystal's."}, {"methods": ["BLYP", "PBE", "revPBE", "RPBE", "revTPSS", "B3LYP", "HSE06", "PBE0"], "note": "Its layers, chains or molecules are all but unbound in this functional, so its volume probably depends on where the relaxation stopped."}]}}